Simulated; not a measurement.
{"formula": "Y2Pt2Ag", "space_group": "P4/mbm", "property": "Bader charges", "method": {"name": "r²SCAN, with Bader's analysis of the density", "program": "our DFT code", "known_error": "In our tests on over 100 crystals, our DFT code's and VASP's mean charges of an element differed by 0.01 e in the median, and by about 0.3 e at most, in perchlorates, where our DFT code's match a calculation with all the electrons."}, "notes": ["A Bader charge is not an oxidation state: in a salt it's usually smaller, and in an alloy it also counts how the atoms share the space.", "Our own script averages the atoms' charges, and gives any maximum of the density on a bond between two like atoms of a non-metal or metalloid to those atoms.", "Electrons between the atoms, as in an electride, count as an atom's unless the density has a maximum there.", "The values leave out spin–orbit coupling."], "values": {"mean_charges_e": {"Y": 1.79, "Pt": -1.58, "Ag": -0.41}, "mean_basin_volumes_Å3": {"Y": 14.7, "Pt": 26.9, "Ag": 24.3}}, "structure": {"cell": {"a": 7.654, "c": 3.669}, "sites": [["Y", "4g", 0.1672, 0.6672, 0], ["Pt", "4h", 0.3671, 0.8671, 0.5], ["Ag", "2b", 0, 0, 0.5]], "relaxed_in": "r²SCAN", "starting_structure": "a calculated one from the Alexandria database"}, "ground_state": {"method": "r²SCAN", "program": "our DFT code", "energy_above_hull_meV_per_atom": 37, "magnetic_order": "none"}, "run_times": {"this_property": ["Our DFT code, r²SCAN single point with Bader charges (10 atoms, 400 k-points): 26 s on 4 vCPUs (AMD EPYC)."]}}